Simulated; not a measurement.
{"series": "Ions by the loss of Me from GeMeIₙ, in the gas", "what_changes": "the number of I ligands, n", "about": "These values are gathered from the members' own records, and the series may have further members that aren't given here. A pair of members is compared in the methods that have both. The methods disagree on it if two put it in opposite orders, each by more than any stated margin, and it's otherwise too close to tell if one is within that margin. Signs are counted likewise. A percentage is null where the mean size is within the margin. Agreement between methods doesn't show that they're right.", "quantities": [{"quantity": "the threshold at 0 K of dissociative attachment, with the electron on what is lost, in eV", "methods_and_checks": ["A threshold is the least energy that an electron has to bring for the parts at rest, with no barrier or resonance calculated, and a negative one means that the step gives out energy. Single points in PySCF, in a triple-zeta basis with diffuse functions (quadruple zeta for CCSD(T)), on ωB97X-D3(BJ) structures, with a shared spin–orbit shift and, unless the value is vertical, zero-point energy. A member may never have been made. Each ion has the lowest form that any start reached. Other isomers weren't searched for, and may lie lower. Thresholds of attachment aren't checked against measurements."], "members": [{"member": "e⁻ + GeMe → Ge + CH3⁻", "note": "One determinant may give only part of the spin–orbit lowering of the free Ge, so thresholds that produce it may be too high.", "ωB97M-V": 2.56, "PBE0-D3(BJ)": 2.67, "r²SCAN-D4": 2.63, "B2GP-PLYP-D3(BJ)": 2.61, "CCSD(T)": 2.51}, {"member": "e⁻ + GeMeI → GeI + CH3⁻", "ωB97M-V": 2.58, "PBE0-D3(BJ)": 2.64, "r²SCAN-D4": 2.55, "B2GP-PLYP-D3(BJ)": 2.63, "CCSD(T)": 2.56}, {"member": "e⁻ + GeMeI2 → GeI2 + CH3⁻", "ωB97M-V": 1.37, "PBE0-D3(BJ)": 1.54, "r²SCAN-D4": 1.51, "B2GP-PLYP-D3(BJ)": 1.44, "CCSD(T)": 1.37}, {"member": "e⁻ + GeMeI3 → GeI3 + CH3⁻", "ωB97M-V": 2.93, "PBE0-D3(BJ)": 2.94, "r²SCAN-D4": 2.78, "B2GP-PLYP-D3(BJ)": 2.98, "CCSD(T)": 2.96}], "agreement": {"margin": 0.05, "all methods": {"on_each_member's_sign": {"agree": 4, "disagree": 0}, "on_each_pair's_order": {"agree": 5, "disagree": 0, "too_close_to_tell": 1}}, "PBE0-D3(BJ) against ωB97M-V": {"on_each_member's_sign": {"agree": 4, "disagree": 0}, "on_each_pair's_order": {"agree": 5, "disagree": 0, "too_close_to_tell": 1}, "mean_difference": 0.0875, "mean_absolute_difference_as_percent_of_the_mean_size": 3.7, "mean_absolute_difference_in_changes_between_members_as_percent_of_their_mean_size": 11.3}, "r²SCAN-D4 against ωB97M-V": {"on_each_member's_sign": {"agree": 4, "disagree": 0}, "on_each_pair's_order": {"agree": 5, "disagree": 0, "too_close_to_tell": 1}, "mean_difference": 0.0075, "mean_absolute_difference_as_percent_of_the_mean_size": 4.1, "mean_absolute_difference_in_changes_between_members_as_percent_of_their_mean_size": 20.6}, "B2GP-PLYP-D3(BJ) against ωB97M-V": {"on_each_member's_sign": {"agree": 4, "disagree": 0}, "on_each_pair's_order": {"agree": 5, "disagree": 0, "too_close_to_tell": 1}, "mean_difference": 0.055, "mean_absolute_difference_as_percent_of_the_mean_size": 2.3, "mean_absolute_difference_in_changes_between_members_as_percent_of_their_mean_size": 1.3}, "CCSD(T) against ωB97M-V": {"on_each_member's_sign": {"agree": 4, "disagree": 0}, "on_each_pair's_order": {"agree": 5, "disagree": 0, "too_close_to_tell": 1}, "mean_difference": -0.01, "mean_absolute_difference_as_percent_of_the_mean_size": 1.1, "mean_absolute_difference_in_changes_between_members_as_percent_of_their_mean_size": 5.5}}}, {"quantity": "the threshold at 0 K of dissociative ionisation, in eV", "methods_and_checks": ["A threshold is the least energy that an electron has to bring for the parts at rest, with no barrier or resonance calculated, and a negative one means that the step gives out energy. Single points in PySCF, in a triple-zeta basis with diffuse functions (quadruple zeta for CCSD(T)), on ωB97X-D3(BJ) structures, with a shared spin–orbit shift and, unless the value is vertical, zero-point energy. A member may never have been made. Each ion has the lowest form that any start reached. Other isomers weren't searched for, and may lie lower. The check that follows covers only the members that are marked as within it. On 16 measured thresholds of dissociative ionisation (of halomethanes, three hydrides and three carbonyls), ωB97M-V is off by a mean of 0.25 eV (2.1%), which passes the limit of 3% that was set beforehand, as do its trends."], "members": [{"member": "e⁻ + GeMe → Ge⁺ + CH3 + 2 e⁻", "ωB97M-V": 10.27, "PBE0-D3(BJ)": 10.42, "r²SCAN-D4": 10.45, "B2GP-PLYP-D3(BJ)": 10.28, "CCSD(T)": 10.35}, {"member": "e⁻ + GeMeI → GeI⁺ + CH3 + 2 e⁻", "ωB97M-V": 9.83, "PBE0-D3(BJ)": 9.82, "r²SCAN-D4": 9.71, "B2GP-PLYP-D3(BJ)": 9.72, "CCSD(T)": 9.79}, {"member": "e⁻ + GeMeI2 → GeI2⁺ (rearranged) + CH3 + 2 e⁻", "note": "GeI2⁺ has 1 new I–I contact at a bonding distance (3.13 Å). So this value isn't comparable with an intact ion's.", "ωB97M-V": 10.33, "PBE0-D3(BJ)": 10.28, "r²SCAN-D4": 10.21, "B2GP-PLYP-D3(BJ)": 10.24, "CCSD(T)": 10.35}, {"member": "e⁻ + GeMeI3 → GeI3⁺ + CH3 + 2 e⁻", "ωB97M-V": 10.63, "PBE0-D3(BJ)": 10.49, "r²SCAN-D4": 10.32, "B2GP-PLYP-D3(BJ)": 10.45, "CCSD(T)": 10.56}], "agreement": {"margin": 0.05, "all methods": {"on_each_member's_sign": {"agree": 4, "disagree": 0}, "on_each_pair's_order": {"agree": 4, "disagree": 2}}, "PBE0-D3(BJ) against ωB97M-V": {"on_each_member's_sign": {"agree": 4, "disagree": 0}, "on_each_pair's_order": {"agree": 5, "disagree": 1}, "mean_difference": -0.0125, "mean_absolute_difference_as_percent_of_the_mean_size": 0.9, "mean_absolute_difference_in_changes_between_members_as_percent_of_their_mean_size": 37.0}, "r²SCAN-D4 against ωB97M-V": {"on_each_member's_sign": {"agree": 4, "disagree": 0}, "on_each_pair's_order": {"agree": 4, "disagree": 2}, "mean_difference": -0.0925, "mean_absolute_difference_as_percent_of_the_mean_size": 1.8, "mean_absolute_difference_in_changes_between_members_as_percent_of_their_mean_size": 59.8}, "B2GP-PLYP-D3(BJ) against ωB97M-V": {"on_each_member's_sign": {"agree": 4, "disagree": 0}, "on_each_pair's_order": {"agree": 5, "disagree": 0, "too_close_to_tell": 1}, "mean_difference": -0.0925, "mean_absolute_difference_as_percent_of_the_mean_size": 0.9, "mean_absolute_difference_in_changes_between_members_as_percent_of_their_mean_size": 24.0}, "CCSD(T) against ωB97M-V": {"on_each_member's_sign": {"agree": 4, "disagree": 0}, "on_each_pair's_order": {"agree": 5, "disagree": 0, "too_close_to_tell": 1}, "mean_difference": -0.0025, "mean_absolute_difference_as_percent_of_the_mean_size": 0.5, "mean_absolute_difference_in_changes_between_members_as_percent_of_their_mean_size": 20.7}}}, {"quantity": "the threshold at 0 K of dissociative attachment, with the electron on what remains, in eV", "methods_and_checks": ["A threshold is the least energy that an electron has to bring for the parts at rest, with no barrier or resonance calculated, and a negative one means that the step gives out energy. Single points in PySCF, in a triple-zeta basis with diffuse functions (quadruple zeta for CCSD(T)), on ωB97X-D3(BJ) structures, with a shared spin–orbit shift and, unless the value is vertical, zero-point energy. A member may never have been made. Each ion has the lowest form that any start reached. Other isomers weren't searched for, and may lie lower. Thresholds of attachment aren't checked against measurements."], "members": [{"member": "e⁻ + GeMe → Ge⁻ + CH3", "ωB97M-V": 1.45, "PBE0-D3(BJ)": 1.28, "r²SCAN-D4": 1.06, "B2GP-PLYP-D3(BJ)": 1.4, "CCSD(T)": 1.28}, {"member": "e⁻ + GeMeI → GeI⁻ + CH3", "ωB97M-V": 1.17, "PBE0-D3(BJ)": 1.04, "r²SCAN-D4": 0.83, "B2GP-PLYP-D3(BJ)": 1.14, "CCSD(T)": 1.09}, {"member": "e⁻ + GeMeI2 → GeI2⁻ + CH3", "ωB97M-V": -0.48, "PBE0-D3(BJ)": -0.43, "r²SCAN-D4": -0.56, "B2GP-PLYP-D3(BJ)": -0.43, "CCSD(T)": -0.48}, {"member": "e⁻ + GeMeI3 → GeI3⁻ + CH3", "ωB97M-V": -0.83, "PBE0-D3(BJ)": -0.81, "r²SCAN-D4": -0.98, "B2GP-PLYP-D3(BJ)": -0.76, "CCSD(T)": -0.76}], "agreement": {"margin": 0.05, "all methods": {"on_each_member's_sign": {"agree": 4, "disagree": 0}, "on_each_pair's_order": {"agree": 6, "disagree": 0}}, "PBE0-D3(BJ) against ωB97M-V": {"on_each_member's_sign": {"agree": 4, "disagree": 0}, "on_each_pair's_order": {"agree": 6, "disagree": 0}, "mean_difference": -0.0575, "mean_absolute_difference_as_percent_of_the_mean_size": 9.4, "mean_absolute_difference_in_changes_between_members_as_percent_of_their_mean_size": 9.5}, "r²SCAN-D4 against ωB97M-V": {"on_each_member's_sign": {"agree": 4, "disagree": 0}, "on_each_pair's_order": {"agree": 6, "disagree": 0}, "mean_difference": -0.24, "mean_absolute_difference_as_percent_of_the_mean_size": 24.4, "mean_absolute_difference_in_changes_between_members_as_percent_of_their_mean_size": 13.2}, "B2GP-PLYP-D3(BJ) against ωB97M-V": {"on_each_member's_sign": {"agree": 4, "disagree": 0}, "on_each_pair's_order": {"agree": 6, "disagree": 0}, "mean_difference": 0.01, "mean_absolute_difference_as_percent_of_the_mean_size": 5.1, "mean_absolute_difference_in_changes_between_members_as_percent_of_their_mean_size": 5.2}, "CCSD(T) against ωB97M-V": {"on_each_member's_sign": {"agree": 4, "disagree": 0}, "on_each_pair's_order": {"agree": 6, "disagree": 0}, "mean_difference": -0.045, "mean_absolute_difference_as_percent_of_the_mean_size": 8.1, "mean_absolute_difference_in_changes_between_members_as_percent_of_their_mean_size": 9.4}}}]}